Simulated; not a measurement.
{"series": "The residual resistivity of TiAl (L10) with defects, about 6 for each 100 of all the crystal's sites", "what_changes": "the defect", "about": "These values are gathered from the members' own records, and the series may have further members that aren't given here. A pair of members is compared in the methods that have both. The methods disagree on it if two put it in opposite orders, each by more than any stated margin, and it's otherwise too close to tell if one is within that margin. Signs are counted likewise. A percentage is null where the mean size is within the margin. Agreement between methods doesn't show that they're right.", "quantities": [{"quantity": "the residual resistivity, in µΩ·cm", "methods_and_checks": [{"for": ["Al on sites of Ti", "Cl on sites of Al", "Ti on sites of Al", "vacancies on sites of Al", "vacancies on sites of Ti"], "about": "The Kubo–Greenwood formula on plane-wave DFT in VASP, with our own extrapolation from an added scattering rate η to none, in three random supercells of about 200 sites, with their atoms at rest after relaxations by a learned potential and then PBEsol. The cells' scatter leaves a value unsure by several per cent or more, in all the methods alike, so close members' order is unsure. We didn't calculate whether a crystal would hold so much disorder. We compared about 680 of our results with about 3 defects for each 100 sites, in PBEsol, with the dilute limit by another method and program, which they needn't match exactly. In hosts with ample carriers, about 530 defects with no spin gave a median of 0.99 times that limit, with four fifths between 0.78 and 1.22 times, and all between 0.3 and 2.5. Another 70 weak scatterers, whose limit is under 5 µΩ·cm, gave 0.8 to 2.3 times, and 34 that were run with spin 0.2 to 1.9. In semimetals and other hosts with few carriers, 46 gave 0.1 to 3.3 times. That leaves out the cases that we call unresolved and ten whose guests lay in another place, and no larger amount was compared. The functionals share these errors, so their spread is no bound on them. This method narrowly passed its lab check on crystals. r²SCAN (or PBEsol, for three with moments) was off by a factor of 1.32 on average, where our limit for passing is 1.35, against the measured residual resistivities of 21 crystals with 2 to 26% of vacancies or solutes. It gave 0.6 to 1.3 times the measured value, but 3.5 times for one nitride whose perfect crystal is unstable. It put in the right order all ten pairs that differ only in amount, and whose measured values differ by over 20%. None had interstitials or exchanged atoms, and none was of NiAl, TiN, Ru, Mo, Rh or Ir."}, {"for": ["C between the sites", "N between the sites", "O between the sites"], "about": "The Kubo–Greenwood formula on plane-wave DFT in VASP, with our own extrapolation from an added scattering rate η to none, in three random supercells of about 200 sites, with their atoms at rest after relaxations by a learned potential and then PBEsol. That potential alone chose the place between the sites. The cells' scatter leaves a value unsure by several per cent or more, in all the methods alike, so close members' order is unsure. We didn't calculate whether a crystal would hold so much disorder. We compared about 680 of our results with about 3 defects for each 100 sites, in PBEsol, with the dilute limit by another method and program, which they needn't match exactly. In hosts with ample carriers, about 530 defects with no spin gave a median of 0.99 times that limit, with four fifths between 0.78 and 1.22 times, and all between 0.3 and 2.5. Another 70 weak scatterers, whose limit is under 5 µΩ·cm, gave 0.8 to 2.3 times, and 34 that were run with spin 0.2 to 1.9. In semimetals and other hosts with few carriers, 46 gave 0.1 to 3.3 times. That leaves out the cases that we call unresolved and ten whose guests lay in another place, and no larger amount was compared. The functionals share these errors, so their spread is no bound on them. This method narrowly passed its lab check on crystals. r²SCAN (or PBEsol, for three with moments) was off by a factor of 1.32 on average, where our limit for passing is 1.35, against the measured residual resistivities of 21 crystals with 2 to 26% of vacancies or solutes. It gave 0.6 to 1.3 times the measured value, but 3.5 times for one nitride whose perfect crystal is unstable. It put in the right order all ten pairs that differ only in amount, and whose measured values differ by over 20%. None had interstitials or exchanged atoms, and none was of NiAl, TiN, Ru, Mo, Rh or Ir."}], "members": [{"member": "Al on sites of Ti", "note": "These cells have no spin, though r²SCAN gives their host or guest moments in some of our other runs. So r²SCAN's value may not be for its own lowest state.", "r²SCAN": 69.8, "PBEsol": 71.9, "LDA": 72.4}, {"member": "C between the sites", "note": "These cells have no spin, though r²SCAN gives their host or guest moments in some of our other runs. So r²SCAN's value may not be for its own lowest state.", "r²SCAN": 46.3, "PBEsol": 44.0, "LDA": 43.6}, {"member": "Cl on sites of Al", "note": "These cells have no spin, though r²SCAN gives their host or guest moments in some of our other runs. So r²SCAN's value may not be for its own lowest state. In the relaxation up to 13 of a cell's atoms on sites moved by over 0.6 Å, so many of its defects may have changed their form, and the name says only how they began.", "r²SCAN": 72.8, "PBEsol": 70.3, "LDA": 70.0}, {"member": "N between the sites", "note": "These cells have no spin, though r²SCAN gives their host or guest moments in some of our other runs. So r²SCAN's value may not be for its own lowest state.", "r²SCAN": 53.2, "PBEsol": 50.6, "LDA": 50.2}, {"member": "O between the sites", "note": "These cells have no spin, though r²SCAN gives their host or guest moments in some of our other runs. So r²SCAN's value may not be for its own lowest state.", "r²SCAN": 65.7, "PBEsol": 62.9, "LDA": 62.5}, {"member": "Ti on sites of Al", "note": "These cells have no spin, though r²SCAN gives their host or guest moments in some of our other runs. So r²SCAN's value may not be for its own lowest state.", "r²SCAN": 90.3, "PBEsol": 87.2, "LDA": 86.9}, {"member": "vacancies on sites of Al", "note": "These cells have no spin, though r²SCAN gives their host or guest moments in some of our other runs. So r²SCAN's value may not be for its own lowest state.", "r²SCAN": 45.0, "PBEsol": 42.5, "LDA": 41.9}, {"member": "vacancies on sites of Ti", "note": "These cells have no spin, though r²SCAN gives their host or guest moments in some of our other runs. So r²SCAN's value may not be for its own lowest state. A cell changed its shape by 3%, which a film's surroundings might not allow.", "r²SCAN": 90.4, "PBEsol": 86.4, "LDA": 86.9}], "agreement": {"margin": 2.0, "all methods": {"on_each_member's_sign": {"agree": 8, "disagree": 0}, "on_each_pair's_order": {"agree": 25, "disagree": 1, "too_close_to_tell": 2}}, "PBEsol against r²SCAN": {"on_each_member's_sign": {"agree": 8, "disagree": 0}, "on_each_pair's_order": {"agree": 25, "disagree": 0, "too_close_to_tell": 3}, "mean_difference": -2.21, "mean_absolute_difference_as_percent_of_the_mean_size": 4.1, "mean_absolute_difference_in_changes_between_members_as_percent_of_their_mean_size": 7.9}, "LDA against r²SCAN": {"on_each_member's_sign": {"agree": 8, "disagree": 0}, "on_each_pair's_order": {"agree": 25, "disagree": 1, "too_close_to_tell": 2}, "mean_difference": -2.39, "mean_absolute_difference_as_percent_of_the_mean_size": 4.6, "mean_absolute_difference_in_changes_between_members_as_percent_of_their_mean_size": 7.9}}}]}